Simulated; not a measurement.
{"formula": "BaMgIrSi", "space_group": "P4/nmm", "property": "Bader charges", "method": {"name": "r²SCAN, with Bader's analysis of the density", "program": "our DFT code", "known_error": "In our tests on over 100 crystals, our DFT code's and VASP's mean charges of an element differed by 0.01 e in the median, and by about 0.3 e at most, in perchlorates, where our DFT code's match a calculation with all the electrons."}, "notes": ["A Bader charge is not an oxidation state: in a salt it's usually smaller, and in an alloy it also counts how the atoms share the space.", "Our own script averages the atoms' charges, and gives any maximum of the density on a bond between two like atoms of a non-metal or metalloid to those atoms.", "Electrons between the atoms, as in an electride, count as an atom's unless the density has a maximum there.", "The values leave out spin–orbit coupling."], "values": {"mean_charges_e": {"Ba": 1.2, "Mg": -0.32, "Ir": -1.51, "Si": 0.63}, "mean_basin_volumes_Å3": {"Ba": 31.6, "Mg": 36.3, "Ir": 22.9, "Si": 19.0}}, "structure": {"origin_choice": 2, "cell": {"a": 4.122, "c": 12.938}, "sites": [["Ba", "2c", 0.25, 0.25, 0.2732], ["Mg", "2a", 0.75, 0.25, 0], ["Ir", "2b", 0.75, 0.25, 0.5], ["Si", "2c", 0.25, 0.25, 0.5928]], "relaxed_in": "r²SCAN", "starting_structure": "a calculated one from the Alexandria database"}, "ground_state": {"method": "r²SCAN", "program": "our DFT code", "energy_above_hull_meV_per_atom": 104, "magnetic_order": "none"}, "run_times": {"this_property": ["Our DFT code, r²SCAN single point with Bader charges (8 atoms, 392 k-points): 96 s on 4 vCPUs (Intel Xeon)."]}}